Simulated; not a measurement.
{"formula": "Ba2Mg12Pt7", "space_group": "P-6", "property": "plasma frequency and Fermi velocity", "method": {"name": "r²SCAN", "program": "The DFT code and BoltzTraP2 26.3.1", "known_error": "In our tests on 28 metals, its plasma frequencies missed the measured ones by 13% in the median and were mostly too high, most of all in the magnets Fe and FeSn, at 1.7 and 2.6 times the measured."}, "notes": ["BoltzTraP2 interpolated the bands from 1078 irreducible k-points. The sums over the Fermi surface are at 300 K, without spin–orbit coupling. The plasma frequency is Drude's, unscreened. All electrons are taken to have one mean free path λ, which isn't calculated. Correlations that make electrons heavier are left out."], "structure": {"cell": {"a": 10.873, "c": 4.221}, "sites": [["Ba", "1a", 0, 0, 0], ["Ba", "1d", "1/3", "2/3", 0.5], ["Mg", "3j", 0.099, 0.3863, 0], ["Mg", "3j", 0.3925, 0.2112, 0], ["Mg", "3k", 0.0516, 0.7609, 0.5], ["Mg", "3k", 0.5477, 0.1211, 0.5], ["Pt", "1e", "2/3", "1/3", 0], ["Pt", "3j", 0.0664, 0.6183, 0], ["Pt", "3k", 0.2633, 0.0449, 0.5]], "relaxed_in": "r²SCAN", "starting_structure": "a calculated one from the Alexandria database"}, "values": {"plasma_frequency_eV": 3.26, "rms_fermi_velocity_1e5_m_per_s": 5.14, "resistivity_times_mean_free_path_1e-16_ohm_m2": 25.0, "lowest_plasma_frequency_eV": 2.76, "highest_plasma_frequency_eV": 4.08, "resistivity_times_mean_free_path_along_best_axis_1e-16_ohm_m2": 16.5, "resistivity_times_mean_free_path_along_worst_axis_1e-16_ohm_m2": 33.7}, "ground_state": {"method": "r²SCAN", "program": "dft", "energy_above_hull_meV_per_atom": 2, "magnetic_order": "none"}, "notes_on_the_results": {"notes": ["The plasma frequency is 2.76 eV in the ab plane and 4.08 along c, with a root mean square of 3.26. On their own k-mesh, these sums have 0.32 states per eV and atom at the Fermi level.", "The resistivity times λ is 33.7 × 10⁻¹⁶ Ω m² in the ab plane and 16.5 along c, with a harmonic mean of 25.0."]}, "run_times": {"this_property": ["r²SCAN single point with band energies, 10 runs (21 atoms, 160 k-points): from 21 s (bands at 30 k-points) to 3.5 min (bands at 320 k-points) on 16 vCPUs, summing to 17 min.", "BoltzTraP2, band interpolation and Boltzmann transport, 5 runs (21 atoms, 9 bands): from 4 s (30 irreducible k-points) to 11 s (1,078 irreducible k-points) on 4 vCPUs (AMD EPYC), summing to 29 s.", "Together these used 4.7 vCPU-hours."]}}